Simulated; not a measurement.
{"formula": "Nb2VIr", "space_group": "P4_2/mmc", "property": "plasma frequency and Fermi velocity", "method": {"name": "r²SCAN", "program": "The DFT code and BoltzTraP2 26.3.1", "known_error": "In our tests on 28 metals, its plasma frequencies missed the measured ones by 13% in the median and were mostly too high, most of all in the magnets Fe and FeSn, at 1.7 and 2.6 times the measured."}, "notes": ["BoltzTraP2 interpolated the bands from 385 irreducible k-points. The sums over the Fermi surface are at 300 K, without spin–orbit coupling. The plasma frequency is Drude's, unscreened. All electrons are taken to have one mean free path λ, which isn't calculated. Correlations that make electrons heavier are left out.", "These are the figures of the magnetic order that is given, and can change much with that order."], "caution": "The crystal's structure or ground state is in some doubt; see the notes after the results.", "structure": {"cell": {"a": 5.054, "c": 5.012}, "sites": [["Nb", "4j", 0.2522, 0, 0], ["V", "2f", 0.5, 0.5, 0.25], ["Ir", "2c", 0, 0.5, 0]], "relaxed_in": "r²SCAN", "starting_structure": "a calculated one from the Open Quantum Materials Database"}, "values": {"plasma_frequency_eV": 3.43, "rms_fermi_velocity_1e5_m_per_s": 3.14, "resistivity_times_mean_free_path_1e-16_ohm_m2": 14.9, "lowest_plasma_frequency_eV": 2.75, "highest_plasma_frequency_eV": 3.73, "resistivity_times_mean_free_path_along_best_axis_1e-16_ohm_m2": 13.0, "resistivity_times_mean_free_path_along_worst_axis_1e-16_ohm_m2": 21.1}, "ground_state": {"method": "r²SCAN", "program": "dft", "energy_above_hull_meV_per_atom": 76, "magnetic_order": "antiferromagnetic", "kind_of_order_is_decided_in_this_method": false}, "notes_on_the_results": {"notes": ["The plasma frequency is 3.73 eV in the ab plane and 2.75 along c, with a root mean square of 3.43. On their own k-mesh, these sums have 0.73 states per eV and atom at the Fermi level.", "The resistivity times λ is 13.0 × 10⁻¹⁶ Ω m² in the ab plane and 21.1 along c, with a harmonic mean of 14.9.", "The remaining notes are on the crystal's structure and ground state.", "The magnetic order is undecided, since the lowest states are too close to rank with confidence. Only some starts reach its moments, and DFT often gives such a metal moments that the real one lacks, so this one's may not be real."]}, "run_times": {"this_property": ["r²SCAN single point with band energies, 5 runs (8 atoms, 686 k-points, spin-polarised): from 26 s (bands at 70 k-points) to 68 s (bands at 385 k-points) on 16 vCPUs (Intel Xeon), summing to 4.0 min.", "BoltzTraP2, band interpolation and Boltzmann transport, 3 runs (8 atoms): from 4 s (10 bands, 70 irreducible k-points) to 5 s (12 bands, 385 irreducible k-points) on 4 vCPUs (AMD EPYC), summing to 14 s.", "Together these used 65 vCPU-minutes."]}}